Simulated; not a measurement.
{"film": "amorphous InGaZnO₄ (cooled at 3 K/ps)", "defect": "one H in an oxygen vacancy", "method": "Plane-wave PAW DFT in VASP 6.6.1, with the potentials In_d, Ga_d_GW, Zn, O and H, at 450 eV, in a periodic amorphous cell of about 72 metal atoms, made self-consistent at the one k-point (¼, ¼, ¼). Each run begins with a rough one in PBEsol, which in a charged cell gives a BRMIX warning, as it starts from neutral atoms. Every run is a single point at a structure that r²SCAN relaxed in our DFT code, in a cell that a learned potential had quenched. A defect's structure is a minimum from a search about one site. It needn't be the lowest there, nor its charge the stable one. The cell has one defect for about 100 O, and a uniform background cancels any charge. Its O are matched to the perfect film's by the least movement, which also names any vacant site, and a distance from the defect is from the nearest of that site and its H. r²SCAN and LAK are meta-GGAs, and HSE06 is a screened hybrid. A quadrupole coupling, as NMR sees it, is C_Q = eQV_zz/h, where V_zz is the largest principal value in size of the electric field gradient at the nucleus, with the atoms at rest and no spin. η is that tensor's asymmetry, from 0 to 1, and near 1 the sign of C_Q means little. Q is 2.85783 for ²H, −25.58 for ¹⁷O, 772 for ¹¹⁵In, 107 for ⁷¹Ga and 122 for ⁶⁷Zn, in mb (Pyykkö, Mol. Phys. 116, 1328, 2018), the last good to 8%. The cores are frozen, so their polarisation is left out. The atoms described are any H, any hydroxyl's O, the nearest metal to any H on metal and, where electrons are trapped, the nearby metal or pair of metals whose spheres gain most s electrons in r²SCAN. Beside an H, those must also match the metals that hold the electrons in our DFT code. If that leaves no O or no metal, the most changed one is added, which is that within 4 Å whose 1s level the defect moves most, up or down. In, Ga and Zn count as bonded to O within 2.65, 2.35 and 2.5 Å, and to H within 2.45, 2.2 and 2.25, and H to O within 1.3. Sites with no such form, which can be most of them, give no value. Two sites that lead to one form count once, and a quantity is over those that have it in all its methods.", "film's_making": "The film is modelled by 8 cubic, periodic and stoichiometric cells of 168 atoms, with no surface and no hydrogen of their own. A learned potential cooled each from a melt, at 3 K/ps from 1,900 to 700 K, at no pressure. r²SCAN relaxed the cells to zero pressure, though a cube keeps a shear stress of about 1 GPa, and aged them: it put a vacancy (neutral, and +2) or a proton at each O, or a hydride beside each metal atom, relaxed, undid that and relaxed again, and kept any form that was over 0.04 eV lower with no O–O or metal–metal bond. A wider search can still find lower ones. A sputtered or ALD film isn't made so, and its structure may differ.", "known_errors": "Against PySCF's r²SCAN with all electrons in 11 small molecules, the gradients at In, Ga and Zn were on average 10 to 12% too small with the usual potentials, and 2 to 4% with semicore ones, which free the next s and p shells. With either they were about 4% too small at O, and 3% too large at H. In four cells of amorphous InGaZnO₄, semicore potentials raised In's by 10%, Ga's by 9% and Zn's by 4%. No value here is corrected for that. In five defects' cells with the usual potentials, a cutoff of 600 eV or four k-points moved an element's in r²SCAN by under 1% on average. No larger cell was tried, and no second code has repeated a film.", "lab_check": "Against seven measured couplings of Zn, Ga and O in crystalline oxides and hydroxides, r²SCAN's median miss was 20%, which misses our bar of 15%, LAK's 20% and HSE06's 18%. r²SCAN's were 20 to 26% too small at three Ga, 43% at the one Zn, and up to 17% too large at three O. With semicore potentials, which we tried afterwards, its median miss was 18%. We found none at In or H, or in a film.", "summary_of": "Quadrupole couplings", "density_g/cm³": 5.88, "cells": 8, "the size of ²H's C_Q at an H on metal at charge +1, in MHz": {"values": 24, "how_many_of_those_are_of_a_form_that": {"leaves a lasting rearrangement of the film": 7}, "mean": {"r²SCAN": 0.057, "LAK": 0.059, "HSE06": 0.059}, "standard_deviation": {"r²SCAN": 0.018, "LAK": 0.018, "HSE06": 0.018}, "least": {"r²SCAN": 0.028, "LAK": 0.029, "HSE06": 0.029}, "most": {"r²SCAN": 0.1, "LAK": 0.103, "HSE06": 0.102}, "mean_by_the_atom's_neighbours,_or_for_a_hydroxyl's_H_by_its_O's": {"GaZn (5 values)": {"r²SCAN": 0.072, "LAK": 0.074, "HSE06": 0.074}, "In2 (3 values)": {"r²SCAN": 0.056, "LAK": 0.058, "HSE06": 0.058}, "InGa (3 values)": {"r²SCAN": 0.077, "LAK": 0.08, "HSE06": 0.079}, "InZn (7 values)": {"r²SCAN": 0.051, "LAK": 0.052, "HSE06": 0.053}}}, "the size of ²H's C_Q at an H on metal at charge −1 (with two electrons trapped on metals), in MHz": {"values": 29, "how_many_of_those_are_of_a_form_that": {"is shallow in r²SCAN, and may ionise in a larger cell": 13, "lies over another that a wider search found at its site": 16, "is of a sort that in HSE06 is almost never as stable as charge +1, except in Ga-rich films with no In": 29, "leaves a lasting rearrangement of the film": 3}, "mean": {"r²SCAN": 0.062, "LAK": 0.064, "HSE06": 0.063}, "standard_deviation": {"r²SCAN": 0.017, "LAK": 0.018, "HSE06": 0.017}, "least": {"r²SCAN": 0.03, "LAK": 0.031, "HSE06": 0.031}, "most": {"r²SCAN": 0.101, "LAK": 0.104, "HSE06": 0.105}, "mean_by_the_atom's_neighbours,_or_for_a_hydroxyl's_H_by_its_O's": {"Ga (4 values)": {"r²SCAN": 0.085, "LAK": 0.088, "HSE06": 0.086}, "GaZn (5 values)": {"r²SCAN": 0.076, "LAK": 0.079, "HSE06": 0.077}, "In2 (4 values)": {"r²SCAN": 0.055, "LAK": 0.057, "HSE06": 0.055}, "InZn (7 values)": {"r²SCAN": 0.051, "LAK": 0.053, "HSE06": 0.053}, "InZn2 (3 values)": {"r²SCAN": 0.048, "LAK": 0.05, "HSE06": 0.05}, "Zn2 (3 values)": {"r²SCAN": 0.058, "LAK": 0.06, "HSE06": 0.06}}}, "the size of ¹¹⁵In's C_Q at a metal with a share of the trapped electrons at charge −1 (with two electrons trapped on metals), in MHz": {"values": 23, "how_many_of_those_are_of_a_form_that": {"is shallow in r²SCAN, and may ionise in a larger cell": 8, "lies over another that a wider search found at its site": 11, "is of a sort that in HSE06 is almost never as stable as charge +1, except in Ga-rich films with no In": 23, "leaves a lasting rearrangement of the film": 3}, "mean": {"r²SCAN": 251, "LAK": 259, "HSE06": 267}, "standard_deviation": {"r²SCAN": 92, "LAK": 94, "HSE06": 97}, "least": {"r²SCAN": 119, "LAK": 118, "HSE06": 125}, "most": {"r²SCAN": 412, "LAK": 422, "HSE06": 440}, "mean_by_the_atom's_neighbours,_or_for_a_hydroxyl's_H_by_its_O's": {"3 O (6 values)": {"r²SCAN": 330, "LAK": 339, "HSE06": 351}, "4 O (6 values)": {"r²SCAN": 236, "LAK": 247, "HSE06": 254}, "5 O (6 values)": {"r²SCAN": 197, "LAK": 205, "HSE06": 209}}}, "the size of ¹¹⁵In's C_Q at the nearest metal to an H on metal at charge +1, in MHz": {"values": 5, "how_many_of_those_are_of_a_form_that": {"leaves a lasting rearrangement of the film": 1}, "mean": {"r²SCAN": 225, "LAK": 223, "HSE06": 236}, "standard_deviation": {"r²SCAN": 72, "LAK": 70, "HSE06": 75}, "least": {"r²SCAN": 166, "LAK": 166, "HSE06": 174}, "most": {"r²SCAN": 346, "LAK": 341, "HSE06": 364}}, "the size of ¹¹⁵In's C_Q at the nearest metal to an H on metal at charge −1 (with two electrons trapped on metals), in MHz": {"values": 6, "how_many_of_those_are_of_a_form_that": {"is shallow in r²SCAN, and may ionise in a larger cell": 3, "lies over another that a wider search found at its site": 4, "is of a sort that in HSE06 is almost never as stable as charge +1, except in Ga-rich films with no In": 6}, "mean": {"r²SCAN": 281, "LAK": 280, "HSE06": 293}, "standard_deviation": {"r²SCAN": 68, "LAK": 67, "HSE06": 71}, "least": {"r²SCAN": 169, "LAK": 169, "HSE06": 174}, "most": {"r²SCAN": 355, "LAK": 353, "HSE06": 371}}, "the size of ¹⁷O's C_Q at the most changed O within 4 Å at charge +1, in MHz": {"values": 24, "how_many_of_those_are_of_a_form_that": {"leaves a lasting rearrangement of the film": 7}, "mean": {"r²SCAN": 3.72, "LAK": 3.47, "HSE06": 3.88}, "standard_deviation": {"r²SCAN": 1.19, "LAK": 1.09, "HSE06": 1.25}, "least": {"r²SCAN": 1.83, "LAK": 1.74, "HSE06": 1.85}, "most": {"r²SCAN": 6.28, "LAK": 5.87, "HSE06": 6.49}, "mean_by_the_atom's_neighbours,_or_for_a_hydroxyl's_H_by_its_O's": {"In2Ga (3 values)": {"r²SCAN": 3.77, "LAK": 3.49, "HSE06": 3.97}, "InGa2 (4 values)": {"r²SCAN": 4.8, "LAK": 4.5, "HSE06": 4.98}, "InGaZn (3 values)": {"r²SCAN": 4.09, "LAK": 3.83, "HSE06": 4.23}}}, "the size of ¹⁷O's C_Q at the most changed O within 4 Å at charge −1 (with two electrons trapped on metals), in MHz": {"values": 29, "how_many_of_those_are_of_a_form_that": {"is shallow in r²SCAN, and may ionise in a larger cell": 13, "lies over another that a wider search found at its site": 16, "is of a sort that in HSE06 is almost never as stable as charge +1, except in Ga-rich films with no In": 29, "leaves a lasting rearrangement of the film": 3}, "mean": {"r²SCAN": 3.97, "LAK": 3.74, "HSE06": 4.14}, "standard_deviation": {"r²SCAN": 1.32, "LAK": 1.23, "HSE06": 1.36}, "most": {"r²SCAN": 6.23, "LAK": 5.86, "HSE06": 6.47}, "mean_by_the_atom's_neighbours,_or_for_a_hydroxyl's_H_by_its_O's": {"Ga2Zn (3 values)": {"r²SCAN": 4.05, "LAK": 3.81, "HSE06": 4.2}, "GaZn2 (3 values)": {"r²SCAN": 5.22, "LAK": 4.93, "HSE06": 5.39}, "InGa2 (4 values)": {"r²SCAN": 3.82, "LAK": 3.53, "HSE06": 4.05}, "InGaZn (6 values)": {"r²SCAN": 4.52, "LAK": 4.24, "HSE06": 4.71}}}, "the size of ⁶⁷Zn's C_Q at a metal with a share of the trapped electrons at charge −1 (with two electrons trapped on metals), in MHz": {"values": 9, "how_many_of_those_are_of_a_form_that": {"lies over another that a wider search found at its site": 7, "is of a sort that in HSE06 is almost never as stable as charge +1, except in Ga-rich films with no In": 9, "is shallow in r²SCAN, and may ionise in a larger cell": 7}, "mean": {"r²SCAN": 21.0, "LAK": 22.0, "HSE06": 22.3}, "standard_deviation": {"r²SCAN": 4.9, "LAK": 4.9, "HSE06": 5.1}, "least": {"r²SCAN": 13.3, "LAK": 14.2, "HSE06": 14.5}, "most": {"r²SCAN": 29.3, "LAK": 30.5, "HSE06": 30.8}}, "the size of ⁶⁷Zn's C_Q at the nearest metal to an H on metal at charge +1, in MHz": {"values": 9, "how_many_of_those_are_of_a_form_that": {"leaves a lasting rearrangement of the film": 1}, "mean": {"r²SCAN": 22.4, "LAK": 22.7, "HSE06": 23.0}, "standard_deviation": {"r²SCAN": 6.1, "LAK": 6.3, "HSE06": 6.6}, "least": {"r²SCAN": 9.8, "LAK": 9.7, "HSE06": 9.7}, "most": {"r²SCAN": 29.7, "LAK": 30.2, "HSE06": 31.1}}, "the size of ⁶⁷Zn's C_Q at the nearest metal to an H on metal at charge −1 (with two electrons trapped on metals), in MHz": {"values": 14, "how_many_of_those_are_of_a_form_that": {"lies over another that a wider search found at its site": 5, "is of a sort that in HSE06 is almost never as stable as charge +1, except in Ga-rich films with no In": 14, "is shallow in r²SCAN, and may ionise in a larger cell": 5, "leaves a lasting rearrangement of the film": 1}, "mean": {"r²SCAN": 21.8, "LAK": 22.3, "HSE06": 22.6}, "standard_deviation": {"r²SCAN": 7.6, "LAK": 7.7, "HSE06": 7.9}, "least": {"r²SCAN": 14.1, "LAK": 14.6, "HSE06": 14.6}, "most": {"r²SCAN": 37.6, "LAK": 38.3, "HSE06": 39.0}, "mean_by_the_atom's_neighbours,_or_for_a_hydroxyl's_H_by_its_O's": {"3 O and 1 H (11 values)": {"r²SCAN": 21.6, "LAK": 22.0, "HSE06": 22.4}, "4 O and 1 H (3 values)": {"r²SCAN": 22.6, "LAK": 23.3, "HSE06": 23.4}}}, "the size of ⁷¹Ga's C_Q at a metal with a share of the trapped electrons at charge −1 (with two electrons trapped on metals), in MHz": {"values": 24, "how_many_of_those_are_of_a_form_that": {"is shallow in r²SCAN, and may ionise in a larger cell": 11, "lies over another that a wider search found at its site": 13, "is of a sort that in HSE06 is almost never as stable as charge +1, except in Ga-rich films with no In": 24, "leaves a lasting rearrangement of the film": 2}, "mean": {"r²SCAN": 23.2, "LAK": 24.5, "HSE06": 24.2}, "standard_deviation": {"r²SCAN": 9.8, "LAK": 9.8, "HSE06": 10.1}, "least": {"r²SCAN": 8.8, "LAK": 9.8, "HSE06": 8.9}, "most": {"r²SCAN": 50.7, "LAK": 51.9, "HSE06": 53.0}}, "the size of ⁷¹Ga's C_Q at the nearest metal to an H on metal at charge +1, in MHz": {"values": 10, "how_many_of_those_are_of_a_form_that": {"leaves a lasting rearrangement of the film": 5}, "mean": {"r²SCAN": 16.1, "LAK": 16.2, "HSE06": 16.9}, "standard_deviation": {"r²SCAN": 3.8, "LAK": 3.9, "HSE06": 3.9}, "least": {"r²SCAN": 10.0, "LAK": 10.0, "HSE06": 10.7}, "most": {"r²SCAN": 21.8, "LAK": 21.7, "HSE06": 22.9}}, "the size of ⁷¹Ga's C_Q at the nearest metal to an H on metal at charge −1 (with two electrons trapped on metals), in MHz": {"values": 7, "how_many_of_those_are_of_a_form_that": {"is shallow in r²SCAN, and may ionise in a larger cell": 4, "lies over another that a wider search found at its site": 6, "is of a sort that in HSE06 is almost never as stable as charge +1, except in Ga-rich films with no In": 7, "leaves a lasting rearrangement of the film": 1}, "mean": {"r²SCAN": 22.8, "LAK": 22.9, "HSE06": 23.4}, "standard_deviation": {"r²SCAN": 6.5, "LAK": 6.5, "HSE06": 6.6}, "least": {"r²SCAN": 12.2, "LAK": 12.2, "HSE06": 12.5}, "most": {"r²SCAN": 31.0, "LAK": 31.1, "HSE06": 31.4}}}